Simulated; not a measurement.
{"formula": "PbNbF6", "space_group": "C2/m", "property": "relaxed structure and formation energy", "method": {"name": "r²SCAN", "program": "dft", "known_error": "On oxides and halides in our tests, it missed measured formation enthalpies by 0.07 eV per atom and volumes by 1% on average. Its competing phases and elements may have used any of our builds. Put on one zero, their energies agreed within 0.13 meV per atom in nine of ten, but about one magnetic run in fifty ended in another state."}, "notes": ["A learned potential took the relaxation's first steps, and DFT finished it. No distortion of lower symmetry was looked for, except any that an order of spins or orbitals brings, so the crystal may be unstable against one.", "The values with spin–orbit coupling rest on a further run, with no atom moved and the spins started along c. All the others leave it out. In our tests on four compounds of Pb, formation energies lay 0.12 eV per atom below measured enthalpies on average without the coupling, and 0.03 below with it.", "The hull is built from a list of measured and predicted phases of these elements, in the same method. Most of those were relaxed by a learned potential and then loosely by DFT, which in a few left the potential's cell as it was.", "In our tests the cohesive energies of 22 transition metals missed by 0.4 eV per atom on average, and a compound carries its elements' errors in proportion.", "Without spin–orbit coupling, which lowers free atoms of Tl, Pb, Bi and Po, the cohesive energy is too high.", "A label such as F1 counts that element's sites, in the structure's order.", "The formation energy is relative to fcc Pb, bcc Nb and F₂ molecules.", "Our list of phases has no other structure of this formula, so none was compared.", "With spin–orbit coupling a gap in r²SCAN is usually too narrow, so it needn't be nearer the real one than the gap without.", "r²SCAN can choose the wrong magnetic order, or give one to a crystal that really has none."], "caution": "Some of these results are doubtful; see the notes after them.", "structure": {"cell": {"a": 9.938, "b": 6.377, "c": 5.896, "beta": 122.01}, "sites": [["Pb", "2a", 0, 0, 0], ["Nb", "2d", 0, 0.5, 0.5], ["F", "4i", 0.2847, 0, 0.1655], ["F", "8j", 0.0536, 0.2731, 0.3327]], "relaxed_in": "r²SCAN", "before_relaxation": {"source": "a calculated one, made by putting other elements into a structure from the Materials Project or the Crystallography Open Database and relaxing it with the learned potential PET-OMat", "space_group": "Fm-3m", "cell": {"a": 8.974}, "sites": [["Pb", "4a", 0, 0, 0], ["Nb", "4b", 0.5, 0.5, 0.5], ["F", "24e", 0.2759, 0, 0]]}}, "values": {"formation_energy_eV_per_atom": -2.975, "energy_above_hull_meV_per_atom": 76, "cohesive_energy_eV_per_atom": 4.79, "band_gap_eV": 0.66, "gap_is_direct": false, "least_direct_gap_eV": 0.81, "density_g_per_cm3": 4.34, "volume_Å3_per_atom": 19.81, "magnetic_order": "ferromagnetic", "kind_of_order_is_decided_in_this_method": false, "net_moment_μB_per_formula_unit": 1.0, "formation_energy_with_spin_orbit_eV_per_atom": -2.926, "band_gap_with_spin_orbit_eV": 0.54, "dimensions_of_bonding": 3, "is_polar": false, "nearest_neighbours_Å": {"Nb–F": 1.98, "Pb–F": 2.46}, "neighbours": {"Pb": "6 F at 2.46 Å [PbF₆ octahedron]", "Nb": "6 F (4 at 1.98 and 2 at 2.00 Å) [NbF₆ octahedron, angles 86 to 94°]", "F1": "1 Nb at 2.00 Å and 1 Pb at 2.46 Å (Nb–F–Pb 143°)", "F2": "1 Nb at 1.98 Å and 1 Pb at 2.46 Å (Nb–F–Pb 156°)"}, "lowest_mixture_of_other_formulas": [{"formula": "PbNbF7", "space_group": "P2_1/m", "share_of_atoms": 0.875, "formation_energy_eV_per_atom": -3.151, "structure_is_by_analogy": true}, {"formula": "Nb2F5", "space_group": "Im-3m", "share_of_atoms": 0.097, "formation_energy_eV_per_atom": -3.022, "structure_is_from": "the Materials Project"}, {"formula": "Pb", "share_of_atoms": 0.028}], "energy_above_that_mixture_meV_per_atom": 76}, "notes_on_the_results": {"notes": ["The crystal's relaxation began in space group Fm-3m with 8 atoms in the primitive cell, and didn't keep that symmetry.", "Through its 6 F, Pb shares corners with 6 Nb. Through its 6 F, Nb shares corners with 6 Pb.", "The magnetic order is undecided, since the lowest states are too close to rank with confidence.", "The gap depends on the order: in r²SCAN and on the same k-points, another state, with opposed spins and no net moment, has a gap that is 0.13 eV wider.", "The band gap is indirect, from the zone-boundary point k = (1, 0, 0) to the zone-boundary point k = (1, 0, −0.5). Both edges of the gap belong to the majority spin. The least direct gap within one spin lies at the zone-boundary point k = (1, 0, 0). Here k is in the reciprocal axes of the conventional cell.", "Without a U, the gap in r²SCAN of a compound with moments on an open d shell can be several times too narrow."]}, "run_times": {"relaxation_and_ground_state": ["The learned potential PET-MAD, first guess at the structure, which DFT may not use (8 atoms): 11 s on 4 vCPUs (AMD EPYC).", "r²SCAN single point, 8 runs (8 atoms, spin-polarised): from 3 s (5×5×5 k-mesh, light settings) to 15 s (4×4×4 k-mesh, light settings) on 4 vCPUs, summing to 62 s.", "r²SCAN relaxation (8 atoms, 6×6×6 k-mesh, spin-polarised, 4 steps): 36 s on 4 vCPUs (Intel Xeon 6975P-C).", "r²SCAN single point, 9 runs: from 4 s (8 atoms, 5×5×5 k-mesh, light settings) to 90 s (32 atoms, 64 k-points, spin-polarised, light settings) on 4 vCPUs, summing to 4.0 min.", "r²SCAN single point (32 atoms, 64 k-points, spin-polarised, light settings): 21 s on 16 vCPUs (AMD EPYC).", "r²SCAN relaxation, 3 runs (spin-polarised): from 10 s (8 atoms, 5×5×5 k-mesh, 7 steps) to 25 s (16 atoms, 64 k-points, 6 steps) on 4 vCPUs, summing to 48 s.", "r²SCAN relaxation, 3 runs (spin-polarised, 2 steps): from 6 s (16 atoms, 108 k-points) to 45 s (32 atoms, 72 k-points) on 16 vCPUs (AMD EPYC), summing to 73 s.", "r²SCAN relaxation (32 atoms, 36 k-points, spin-polarised, 27 steps): 13 s on one H100 GPU.", "r²SCAN single point with band energies, 3 runs (8 atoms, spin-polarised): from 7 s (75 k-points, bands at 13 k-points) to 66 s (252 k-points, bands at 240 k-points) on 4 vCPUs, summing to 93 s.", "r²SCAN+SOC single point with band energies, 2 runs (8 atoms, 75 k-points): 1.9 min (bands at 13 k-points) and 2.0 min (with a search for the band edges over many further k-points) on 4 vCPUs (Intel Xeon).", "Together these used 74 vCPU-minutes and 13 s of an H100."]}}